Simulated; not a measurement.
{"material": "amorphous Ge₀.₇Sm₀.₃O₁.₈₅ on GaN", "family": "amorphous insulators on GaN and silicon carbide", "design": {"channel": "GaN", "host": "Ge", "guest": "Sm", "share": 0.3, "nitrogen": 0}, "what": "one periodic stack of amorphous Ge₀.₇Sm₀.₃O₁.₈₅ and GaN(0001), with two interfaces", "formula": "Ga120Sm12Ge28H18N120O83", "method": "Quenched from the melt with the learned potential PET-MAD, and partly relaxed in r²SCAN (our DFT code) with the channel's inner planes held. The barriers use this stack's line-up, HSE06 edges for the channel, and dielectric-dependent PBE0 edges for the vibrating glass. The channel is two mirrored halves, whose backs are capped with hydrogen and face each other across a gap.", "check_against_measurements": {"summary": "Barriers for holes were compared with 18 photoemission values from three groups, mostly of simple oxides on GaN. A change of insulator within one group's values was 0.63 eV off, against 1.03 eV for predicting no change, but among the metal oxides alone it was hardly better than predicting no change. Barriers for electrons failed the same check (1.6 eV off, no better than no change), and oxynitrides, the interface's own dipole and the other properties are unchecked.", "properties": {"barrier for holes": {"bar": "missed, with an error in a change of 0.63 eV, where 0.5 was allowed and predicting no change gives 1.03", "least_change_taken_as_resolved": "0.65 eV"}}, "failed": {"barrier for electrons": "an error in a change of 1.63 eV, against a bar of 0.50 and 1.60 for predicting no change"}}, "known_limit": "Against 12 measured cases on GaN and SiC, ten of this method's conduction edges were within about 0.8 eV, as often high as low. MgO's was about 3 eV too low, and that of an oxide of Al and Ti 1.5 eV too high. So a change in the barrier for electrons between insulators was no better than predicting none. Where our DFT code holds a lanthanide's 4f shell in the core, it uses pslibrary's PAW files with an added f projector. That projector was set by agreement with VASP, so a repeat in VASP isn't wholly independent.", "caveats": ["The learned potential treated Sm as Y. DFT has Sm with its 4f shell in the core, so the edges leave out any 4f levels.", "By our own rule, a cell is partly crystallised if its cations' strongest Bragg peak is over half a perfect crystal's. Glassy ones have 0.15 to 0.4 of it, and some lie between.", "The hybrid's gaps of these glasses can miss those of real films by about 2 eV either way. Silica's is 9.9 eV against a measured 8.9 (Afanas'ev and Stesmans, 2000), and MgO's barriers on GaN are 2.3 eV for holes and 0.1 for electrons, against a measured 1.2 and 2.8 (Supardan and colleagues, 2019)."], "quench_ps": 13.8, "partly_crystallised": false, "strongest_bragg_peak_of_the_cations": 0.226, "barriers_ev": {"electrons": 1.738, "holes": 0.998}, "r2scan_gap_at_one_k_point_ev": 2.235, "largest_force_left_ev_angstrom": 0.489, "structure_from_learned_potential": {"lattice_angstrom": [[9.567, 5.524, 0.0], [-9.567, 5.524, 0.0], [0.0, 0.0, 47.327]], "sites_fractional": [["Ga", 0.9897, 0.4964, 0.5913], ["Ga", 0.1581, 0.8263, 0.5963], ["Ga", 0.0024, 0.0037, 0.5918], ["Ga", 0.1635, 0.3357, 0.5905], ["Ga", 0.3279, 0.6662, 0.5892], ["Ga", 0.3277, 0.1649, 0.5902], ["Ga", 0.4965, 0.496, 0.592], ["Ga", 0.6581, 0.8297, 0.5943], ["Ga", 0.4972, 0.0001, 0.5947], ["Ga", 0.6522, 0.3219, 0.5929], ["Ga", 0.8252, 0.6675, 0.595], ["Ga", 0.8331, 0.1639, 0.5912], ["N", 0.1571, 0.6623, 0.5786], ["N", 0.3279, 0.9945, 0.5811], ["N", 0.1633, 0.1682, 0.5772], ["N", 0.3332, 0.5004, 0.5785], ["N", 0.498, 0.8364, 0.5791], ["N", 0.4942, 0.3305, 0.5776], ["N", 0.6609, 0.6665, 0.5798], ["N", 0.8286, 0.9935, 0.5802], ["N", 0.6638, 0.1618, 0.5793], ["N", 0.82, 0.4968, 0.5809], ["N", 0.9944, 0.8308, 0.5806], ["N", 0.9955, 0.3335, 0.5779], ["Ga", 0.1649, 0.6666, 0.5378], ["Ga", 0.3326, 0.9981, 0.5388], ["Ga", 0.1661, 0.1667, 0.5369], ["Ga", 0.3339, 0.4998, 0.5374], ["Ga", 0.5011, 0.8349, 0.538], ["Ga", 0.4997, 0.3334, 0.5372], ["Ga", 0.6664, 0.6671, 0.5384], ["Ga", 0.8325, 0.9985, 0.5383], ["Ga", 0.6658, 0.1657, 0.5381], ["Ga", 0.8308, 0.4999, 0.5386], ["Ga", 0.9995, 0.8325, 0.5389], ["Ga", 0.9995, 0.3336, 0.5372], ["N", 0.0, 0.5, 0.5244], ["N", 0.1667, 0.8333, 0.5244], ["N", 0.0, 0.0, 0.5244], ["N", 0.1667, 0.3333, 0.5244], ["N", 0.3333, 0.6667, 0.5244], ["N", 0.3333, 0.1667, 0.5244], ["N", 0.5, 0.5, 0.5244], ["N", 0.6667, 0.8333, 0.5244], ["N", 0.5, 0.0, 0.5244], ["N", 0.6667, 0.3333, 0.5244], ["N", 0.8333, 0.6667, 0.5244], ["N", 0.8333, 0.1667, 0.5244], ["Ga", 0.0, 0.5, 0.4831], ["Ga", 0.1667, 0.8333, 0.4831], ["Ga", 0.0, 0.0, 0.4831], ["Ga", 0.1667, 0.3333, 0.4831], ["Ga", 0.3333, 0.6667, 0.4831], ["Ga", 0.3333, 0.1667, 0.4831], ["Ga", 0.5, 0.5, 0.4831], ["Ga", 0.6667, 0.8333, 0.4831], ["Ga", 0.5, 0.0, 0.4831], ["Ga", 0.6667, 0.3333, 0.4831], ["Ga", 0.8333, 0.6667, 0.4831], ["Ga", 0.8333, 0.1667, 0.4831], ["N", 0.1667, 0.6667, 0.4696], ["N", 0.3333, 1.0, 0.4696], ["N", 0.1667, 0.1667, 0.4696], ["N", 0.3333, 0.5, 0.4696], ["N", 0.5, 0.8333, 0.4696], ["N", 0.5, 0.3333, 0.4696], ["N", 0.6667, 0.6667, 0.4696], ["N", 0.8333, 1.0, 0.4696], ["N", 0.6667, 0.1667, 0.4696], ["N", 0.8333, 0.5, 0.4696], ["N", 0.0, 0.8333, 0.4696], ["N", 1.0, 0.3333, 0.4696], ["Ga", 0.1667, 0.6667, 0.4282], ["Ga", 0.3333, 1.0, 0.4282], ["Ga", 0.1667, 0.1667, 0.4282], ["Ga", 0.3333, 0.5, 0.4282], ["Ga", 0.5, 0.8333, 0.4282], ["Ga", 0.5, 0.3333, 0.4282], ["Ga", 0.6667, 0.6667, 0.4282], ["Ga", 0.8333, 1.0, 0.4282], ["Ga", 0.6667, 0.1667, 0.4282], ["Ga", 0.8333, 0.5, 0.4282], ["Ga", 0.0, 0.8333, 0.4282], ["Ga", 1.0, 0.3333, 0.4282], ["N", 0.0, 0.5, 0.4147], ["N", 0.1667, 0.8333, 0.4147], ["N", 0.0, 0.0, 0.4147], ["N", 0.1667, 0.3333, 0.4147], ["N", 0.3333, 0.6667, 0.4147], ["N", 0.3333, 0.1667, 0.4147], ["N", 0.5, 0.5, 0.4147], ["N", 0.6667, 0.8333, 0.4147], ["N", 0.5, 0.0, 0.4147], ["N", 0.6667, 0.3333, 0.4147], ["N", 0.8333, 0.6667, 0.4147], ["N", 0.8333, 0.1667, 0.4147], ["Ga", 0.0, 0.5, 0.3733], ["Ga", 0.1667, 0.8333, 0.3733], ["Ga", 0.0, 0.0, 0.3733], ["Ga", 0.1667, 0.3333, 0.3733], ["Ga", 0.3333, 0.6667, 0.3733], ["Ga", 0.3333, 0.1667, 0.3733], ["Ga", 0.5, 0.5, 0.3733], ["Ga", 0.6667, 0.8333, 0.3733], ["Ga", 0.5, 0.0, 0.3733], ["Ga", 0.6667, 0.3333, 0.3733], ["Ga", 0.8333, 0.6667, 0.3733], ["Ga", 0.8333, 0.1667, 0.3733], ["N", 0.1667, 0.6667, 0.3598], ["N", 0.3333, 1.0, 0.3598], ["N", 0.1667, 0.1667, 0.3598], ["N", 0.3333, 0.5, 0.3598], ["N", 0.5, 0.8333, 0.3598], ["N", 0.5, 0.3333, 0.3598], ["N", 0.6667, 0.6667, 0.3598], ["N", 0.8333, 1.0, 0.3598], ["N", 0.6667, 0.1667, 0.3598], ["N", 0.8333, 0.5, 0.3598], ["N", 0.0, 0.8333, 0.3598], ["N", 1.0, 0.3333, 0.3598], ["H", 0.3333, 1.0, 0.3383], ["H", 0.1667, 0.1667, 0.3383], ["H", 0.3333, 0.5, 0.3383], ["H", 0.5, 0.8333, 0.3383], ["H", 0.6667, 0.6667, 0.3383], ["H", 0.6667, 0.1667, 0.3383], ["H", 0.8333, 0.5, 0.3383], ["H", 0.0, 0.8333, 0.3383], ["H", 1.0, 0.3333, 0.3383], ["Ga", 0.998, 0.5053, 0.0005], ["Ga", 0.1685, 0.8275, 0.9961], ["Ga", 0.0078, 0.9998, 0.0038], ["Ga", 0.165, 0.334, 0.0023], ["Ga", 0.3469, 0.6731, 0.0012], ["Ga", 0.3358, 0.1681, 1.0], ["Ga", 0.5014, 0.5003, 0.999], ["Ga", 0.6797, 0.8397, 0.996], ["Ga", 0.5052, 0.9992, 0.0001], ["Ga", 0.6689, 0.3361, 0.0001], ["Ga", 0.8347, 0.6712, 0.0024], ["Ga", 0.8364, 0.1697, 0.0016], ["N", 0.1711, 0.6665, 0.0129], ["N", 0.333, 0.998, 0.0112], ["N", 0.1729, 0.1703, 0.0148], ["N", 0.3354, 0.4992, 0.0131], ["N", 0.5162, 0.8408, 0.0143], ["N", 0.5012, 0.3337, 0.013], ["N", 0.6645, 0.6687, 0.0128], ["N", 0.841, 0.0051, 0.0135], ["N", 0.6695, 0.1705, 0.0142], ["N", 0.8313, 0.5023, 0.0144], ["N", 0.0076, 0.8316, 0.0147], ["N", 0.0007, 0.3392, 0.0142], ["Ga", 0.1672, 0.6672, 0.0543], ["Ga", 0.3325, 0.9987, 0.0537], ["Ga", 0.168, 0.1673, 0.0557], ["Ga", 0.3342, 0.5004, 0.0548], ["Ga", 0.5035, 0.8351, 0.0548], ["Ga", 0.5003, 0.3336, 0.0546], ["Ga", 0.6657, 0.6677, 0.0543], ["Ga", 0.8328, 0.9997, 0.0548], ["Ga", 0.6667, 0.1672, 0.055], ["Ga", 0.8329, 0.4999, 0.0553], ["Ga", 0.0019, 0.8324, 0.0553], ["Ga", 0.9998, 0.3343, 0.0553], ["N", 0.0, 0.5, 0.0684], ["N", 0.1667, 0.8333, 0.0684], ["N", 0.0, 0.0, 0.0684], ["N", 0.1667, 0.3333, 0.0684], ["N", 0.3333, 0.6667, 0.0684], ["N", 0.3333, 0.1667, 0.0684], ["N", 0.5, 0.5, 0.0684], ["N", 0.6667, 0.8333, 0.0684], ["N", 0.5, 0.0, 0.0684], ["N", 0.6667, 0.3333, 0.0684], ["N", 0.8333, 0.6667, 0.0684], ["N", 0.8333, 0.1667, 0.0684], ["Ga", 0.0, 0.5, 0.1098], ["Ga", 0.1667, 0.8333, 0.1098], ["Ga", 0.0, 0.0, 0.1098], ["Ga", 0.1667, 0.3333, 0.1098], ["Ga", 0.3333, 0.6667, 0.1098], ["Ga", 0.3333, 0.1667, 0.1098], ["Ga", 0.5, 0.5, 0.1098], ["Ga", 0.6667, 0.8333, 0.1098], ["Ga", 0.5, 0.0, 0.1098], ["Ga", 0.6667, 0.3333, 0.1098], ["Ga", 0.8333, 0.6667, 0.1098], ["Ga", 0.8333, 0.1667, 0.1098], ["N", 0.1667, 0.6667, 0.1233], ["N", 0.3333, 1.0, 0.1233], ["N", 0.1667, 0.1667, 0.1233], ["N", 0.3333, 0.5, 0.1233], ["N", 0.5, 0.8333, 0.1233], ["N", 0.5, 0.3333, 0.1233], ["N", 0.6667, 0.6667, 0.1233], ["N", 0.8333, 1.0, 0.1233], ["N", 0.6667, 0.1667, 0.1233], ["N", 0.8333, 0.5, 0.1233], ["N", 0.0, 0.8333, 0.1233], ["N", 1.0, 0.3333, 0.1233], ["Ga", 0.1667, 0.6667, 0.1646], ["Ga", 0.3333, 1.0, 0.1646], ["Ga", 0.1667, 0.1667, 0.1646], ["Ga", 0.3333, 0.5, 0.1646], ["Ga", 0.5, 0.8333, 0.1646], ["Ga", 0.5, 0.3333, 0.1646], ["Ga", 0.6667, 0.6667, 0.1646], ["Ga", 0.8333, 1.0, 0.1646], ["Ga", 0.6667, 0.1667, 0.1646], ["Ga", 0.8333, 0.5, 0.1646], ["Ga", 0.0, 0.8333, 0.1646], ["Ga", 1.0, 0.3333, 0.1646], ["N", 0.0, 0.5, 0.1782], ["N", 0.1667, 0.8333, 0.1782], ["N", 0.0, 0.0, 0.1782], ["N", 0.1667, 0.3333, 0.1782], ["N", 0.3333, 0.6667, 0.1782], ["N", 0.3333, 0.1667, 0.1782], ["N", 0.5, 0.5, 0.1782], ["N", 0.6667, 0.8333, 0.1782], ["N", 0.5, 0.0, 0.1782], ["N", 0.6667, 0.3333, 0.1782], ["N", 0.8333, 0.6667, 0.1782], ["N", 0.8333, 0.1667, 0.1782], ["Ga", 0.0, 0.5, 0.2195], ["Ga", 0.1667, 0.8333, 0.2195], ["Ga", 0.0, 0.0, 0.2195], ["Ga", 0.1667, 0.3333, 0.2195], ["Ga", 0.3333, 0.6667, 0.2195], ["Ga", 0.3333, 0.1667, 0.2195], ["Ga", 0.5, 0.5, 0.2195], ["Ga", 0.6667, 0.8333, 0.2195], ["Ga", 0.5, 0.0, 0.2195], ["Ga", 0.6667, 0.3333, 0.2195], ["Ga", 0.8333, 0.6667, 0.2195], ["Ga", 0.8333, 0.1667, 0.2195], ["N", 0.1667, 0.6667, 0.233], ["N", 0.3333, 1.0, 0.233], ["N", 0.1667, 0.1667, 0.233], ["N", 0.3333, 0.5, 0.233], ["N", 0.5, 0.8333, 0.233], ["N", 0.5, 0.3333, 0.233], ["N", 0.6667, 0.6667, 0.233], ["N", 0.8333, 1.0, 0.233], ["N", 0.6667, 0.1667, 0.233], ["N", 0.8333, 0.5, 0.233], ["N", 0.0, 0.8333, 0.233], ["N", 1.0, 0.3333, 0.233], ["H", 0.3333, 1.0, 0.2546], ["H", 0.1667, 0.1667, 0.2546], ["H", 0.3333, 0.5, 0.2546], ["H", 0.5, 0.8333, 0.2546], ["H", 0.6667, 0.6667, 0.2546], ["H", 0.6667, 0.1667, 0.2546], ["H", 0.8333, 0.5, 0.2546], ["H", 0.0, 0.8333, 0.2546], ["H", 1.0, 0.3333, 0.2546], ["Ge", 0.417, 0.3531, 0.9366], ["Ge", 0.5134, 0.796, 0.7582], ["O", 0.8337, 0.7092, 0.8067], ["O", 0.5714, 0.2374, 0.6277], ["O", 0.9871, 0.5788, 0.9037], ["O", 0.8572, 0.1747, 0.717], ["O", 0.3966, 0.8443, 0.7676], ["O", 0.9211, 0.9696, 0.7824], ["O", 0.5325, 0.0263, 0.9621], ["O", 0.6784, 0.1809, 0.9119], ["Ge", 0.5379, 0.0675, 0.8889], ["Ge", 0.666, 0.1759, 0.9482], ["O", 0.1697, 0.2394, 0.8106], ["O", 0.2703, 0.7112, 0.9095], ["O", 0.7788, 0.9003, 0.6985], ["O", 0.8479, 0.1672, 0.6298], ["O", 0.7336, 0.3639, 0.8141], ["O", 0.4055, 0.7354, 0.9652], ["O", 0.4383, 0.1421, 0.6743], ["Sm", 0.1556, 0.8381, 0.9029], ["O", 0.5764, 0.624, 0.6822], ["Ge", 0.7046, 0.337, 0.8509], ["O", 0.8611, 0.371, 0.8647], ["O", 0.9337, 0.7936, 0.7388], ["O", 0.584, 0.9901, 0.6886], ["O", 0.1473, 0.3689, 0.7218], ["Sm", 0.9066, 0.8984, 0.6642], ["O", 0.4204, 0.1538, 0.739], ["O", 0.4439, 0.2817, 0.7879], ["Sm", 0.1456, 0.6435, 0.6589], ["Ge", 0.7354, 0.0169, 0.8493], ["O", 0.0223, 0.3858, 0.6743], ["O", 0.131, 0.7903, 0.6334], ["O", 0.6944, 0.11, 0.8247], ["O", 0.8321, 0.2025, 0.9618], ["O", 0.1556, 0.4647, 0.8711], ["Ge", 0.6603, 0.575, 0.6572], ["O", 0.1875, 0.8231, 0.8571], ["O", 0.0383, 0.0408, 0.6304], ["Sm", 0.0974, 0.1876, 0.8783], ["O", 0.2729, 0.49, 0.7752], ["O", 0.0854, 0.6711, 0.7014], ["O", 0.0911, 0.9309, 0.6908], ["O", 0.5202, 0.4718, 0.6305], ["Sm", 0.3588, 0.5192, 0.7025], ["O", 0.3823, 0.9948, 0.9054], ["O", 0.5002, 0.4904, 0.9597], ["Ge", 0.0081, 0.449, 0.8868], ["O", 0.3547, 0.6727, 0.8262], ["O", 0.1715, 0.0348, 0.8812], ["O", 0.6238, 0.4142, 0.6712], ["Ge", 0.5732, 0.11, 0.6636], ["O", 0.6486, 0.4652, 0.8545], ["O", 0.5023, 0.9695, 0.6366], ["O", 0.0497, 0.1487, 0.6779], ["O", 0.9201, 0.285, 0.7848], ["Sm", 0.0997, 0.2834, 0.7704], ["Ge", 0.4964, 0.4379, 0.8738], ["Ge", 0.4865, 0.3273, 0.7507], ["O", 0.0836, 0.2555, 0.9661], ["O", 0.939, 0.472, 0.9621], ["Ge", 0.4742, 0.7934, 0.6489], ["O", 0.9579, 0.4762, 0.6307], ["O", 0.3143, 0.1952, 0.9596], ["O", 0.1793, 0.5065, 0.9556], ["Ge", 0.134, 0.1519, 0.9449], ["O", 0.1069, 0.1078, 0.7413], ["O", 0.6565, 0.3263, 0.9597], ["Sm", 0.8191, 0.5453, 0.9325], ["O", 0.0223, 0.9612, 0.8369], ["O", 0.5808, 0.9464, 0.872], ["O", 0.3118, 0.1896, 0.6286], ["O", 0.251, 0.292, 0.9197], ["O", 0.3281, 0.6811, 0.6273], ["O", 0.3144, 0.0922, 0.824], ["Ge", 0.0041, 0.764, 0.7065], ["Ge", 0.8933, 0.867, 0.9435], ["O", 0.0534, 0.9843, 0.9658], ["Sm", 0.3934, 0.0303, 0.7804], ["Ge", 0.7533, 0.2248, 0.7952], ["Ge", 0.8766, 0.8765, 0.8151], ["O", 0.3676, 0.7084, 0.6781], ["O", 0.7554, 0.8784, 0.9592], ["Ge", 0.0157, 0.2628, 0.6994], ["O", 0.4838, 0.5823, 0.8801], ["O", 0.6746, 0.9402, 0.7466], ["Ge", 0.0067, 0.3619, 0.9489], ["O", 0.838, 0.6905, 0.6889], ["O", 0.8481, 0.6944, 0.9643], ["Sm", 0.2654, 0.1399, 0.7079], ["O", 0.7404, 0.2523, 0.6706], ["O", 0.6433, 0.4888, 0.7539], ["O", 0.4937, 0.6814, 0.7303], ["O", 0.8913, 0.1167, 0.8659], ["Ge", 0.3891, 0.5829, 0.8014], ["O", 0.343, 0.2988, 0.8586], ["O", 0.171, 0.9291, 0.7729], ["Ge", 0.4704, 0.2942, 0.6511], ["Ge", 0.0395, 0.9503, 0.7604], ["Sm", 0.3582, 0.6742, 0.8701], ["Ge", 0.2571, 0.6872, 0.9455], ["Ge", 0.1702, 0.2091, 0.6462], ["O", 0.6302, 0.8117, 0.6345], ["Ge", 0.8859, 0.3155, 0.6488], ["O", 0.9175, 0.7759, 0.9158], ["O", 0.5534, 0.7049, 0.7846], ["O", 0.1726, 0.7832, 0.9572], ["Sm", 0.698, 0.6911, 0.7238], ["O", 0.3183, 0.302, 0.672], ["O", 0.4507, 0.474, 0.8179], ["Ge", 0.7154, 0.0048, 0.7121], ["O", 0.5557, 0.1903, 0.8629], ["O", 0.3899, 0.3657, 0.727], ["O", 0.1621, 0.3431, 0.6291], ["O", 0.8007, 0.6907, 0.6344], ["Ge", 0.3333, 0.2723, 0.8191], ["O", 0.7341, 0.8756, 0.8319], ["O", 0.5378, 0.3904, 0.9087], ["O", 0.6179, 0.1659, 0.7723], ["Ge", 0.1815, 0.9715, 0.8474], ["O", 0.9831, 0.3206, 0.9133], ["O", 0.9987, 0.0536, 0.921], ["Sm", 0.6594, 0.5163, 0.8017]]}, "structure_after_r2scan": {"lattice_angstrom": [[9.567, 5.524, 0.0], [-9.567, 5.524, 0.0], [0.0, 0.0, 47.327]], "sites_fractional": [["Ga", 0.9928, 0.4958, 0.5924], ["Ga", 0.157, 0.827, 0.5976], ["Ga", 0.0044, 0.0042, 0.5917], ["Ga", 0.1662, 0.3344, 0.5908], ["Ga", 0.3297, 0.6683, 0.5917], ["Ga", 0.3311, 0.1637, 0.5904], ["Ga", 0.4962, 0.4949, 0.59], ["Ga", 0.6585, 0.8265, 0.5941], ["Ga", 0.4997, 0.9981, 0.5946], ["Ga", 0.6562, 0.3231, 0.593], ["Ga", 0.8268, 0.6671, 0.5943], ["Ga", 0.8342, 0.164, 0.5919], ["N", 0.1586, 0.6638, 0.5799], ["N", 0.3292, 0.9922, 0.5815], ["N", 0.1678, 0.1688, 0.5771], ["N", 0.3327, 0.5027, 0.5787], ["N", 0.4989, 0.8349, 0.5791], ["N", 0.4968, 0.3285, 0.5773], ["N", 0.6627, 0.6652, 0.5789], ["N", 0.8296, 0.9937, 0.5805], ["N", 0.6652, 0.1615, 0.5794], ["N", 0.8242, 0.4968, 0.5811], ["N", 0.9956, 0.8307, 0.5804], ["N", 0.998, 0.333, 0.5785], ["Ga", 0.1653, 0.6669, 0.5386], ["Ga", 0.3325, 0.9975, 0.5391], ["Ga", 0.1669, 0.1671, 0.5369], ["Ga", 0.3334, 0.5008, 0.5376], ["Ga", 0.5006, 0.8343, 0.5382], ["Ga", 0.5, 0.3326, 0.537], ["Ga", 0.6671, 0.6674, 0.538], ["Ga", 0.8325, 0.9985, 0.5386], ["Ga", 0.6659, 0.1655, 0.5382], ["Ga", 0.8315, 0.4998, 0.5388], ["Ga", 0.9999, 0.8325, 0.5389], ["Ga", 0.9998, 0.3337, 0.5376], ["N", 0.0, 0.5, 0.5244], ["N", 0.1667, 0.8333, 0.5244], ["N", 0.0, 0.0, 0.5244], ["N", 0.1667, 0.3333, 0.5244], ["N", 0.3333, 0.6667, 0.5244], ["N", 0.3333, 0.1667, 0.5244], ["N", 0.5, 0.5, 0.5244], ["N", 0.6667, 0.8333, 0.5244], ["N", 0.5, 0.0, 0.5244], ["N", 0.6667, 0.3333, 0.5244], ["N", 0.8333, 0.6667, 0.5244], ["N", 0.8333, 0.1667, 0.5244], ["Ga", 0.0, 0.5, 0.4831], ["Ga", 0.1667, 0.8333, 0.4831], ["Ga", 0.0, 0.0, 0.4831], ["Ga", 0.1667, 0.3333, 0.4831], ["Ga", 0.3333, 0.6667, 0.4831], ["Ga", 0.3333, 0.1667, 0.4831], ["Ga", 0.5, 0.5, 0.4831], ["Ga", 0.6667, 0.8333, 0.4831], ["Ga", 0.5, 0.0, 0.4831], ["Ga", 0.6667, 0.3333, 0.4831], ["Ga", 0.8333, 0.6667, 0.4831], ["Ga", 0.8333, 0.1667, 0.4831], ["N", 0.1667, 0.6667, 0.4696], ["N", 0.3333, 1.0, 0.4696], ["N", 0.1667, 0.1667, 0.4696], ["N", 0.3333, 0.5, 0.4696], ["N", 0.5, 0.8333, 0.4696], ["N", 0.5, 0.3333, 0.4696], ["N", 0.6667, 0.6667, 0.4696], ["N", 0.8333, 1.0, 0.4696], ["N", 0.6667, 0.1667, 0.4696], ["N", 0.8333, 0.5, 0.4696], ["N", 0.0, 0.8333, 0.4696], ["N", 1.0, 0.3333, 0.4696], ["Ga", 0.1667, 0.6667, 0.4282], ["Ga", 0.3333, 1.0, 0.4282], ["Ga", 0.1667, 0.1667, 0.4282], ["Ga", 0.3333, 0.5, 0.4282], ["Ga", 0.5, 0.8333, 0.4282], ["Ga", 0.5, 0.3333, 0.4282], ["Ga", 0.6667, 0.6667, 0.4282], ["Ga", 0.8333, 1.0, 0.4282], ["Ga", 0.6667, 0.1667, 0.4282], ["Ga", 0.8333, 0.5, 0.4282], ["Ga", 0.0, 0.8333, 0.4282], ["Ga", 1.0, 0.3333, 0.4282], ["N", 0.0, 0.5, 0.4147], ["N", 0.1667, 0.8333, 0.4147], ["N", 0.0, 0.0, 0.4147], ["N", 0.1667, 0.3333, 0.4147], ["N", 0.3333, 0.6667, 0.4147], ["N", 0.3333, 0.1667, 0.4147], ["N", 0.5, 0.5, 0.4147], ["N", 0.6667, 0.8333, 0.4147], ["N", 0.5, 0.0, 0.4147], ["N", 0.6667, 0.3333, 0.4147], ["N", 0.8333, 0.6667, 0.4147], ["N", 0.8333, 0.1667, 0.4147], ["Ga", 0.0, 0.5, 0.3733], ["Ga", 0.1667, 0.8333, 0.3733], ["Ga", 0.0, 0.0, 0.3733], ["Ga", 0.1667, 0.3333, 0.3733], ["Ga", 0.3333, 0.6667, 0.3733], ["Ga", 0.3333, 0.1667, 0.3733], ["Ga", 0.5, 0.5, 0.3733], ["Ga", 0.6667, 0.8333, 0.3733], ["Ga", 0.5, 0.0, 0.3733], ["Ga", 0.6667, 0.3333, 0.3733], ["Ga", 0.8333, 0.6667, 0.3733], ["Ga", 0.8333, 0.1667, 0.3733], ["N", 0.1667, 0.6667, 0.3598], ["N", 0.3333, 1.0, 0.3598], ["N", 0.1667, 0.1667, 0.3598], ["N", 0.3333, 0.5, 0.3598], ["N", 0.5, 0.8333, 0.3598], ["N", 0.5, 0.3333, 0.3598], ["N", 0.6667, 0.6667, 0.3598], ["N", 0.8333, 1.0, 0.3598], ["N", 0.6667, 0.1667, 0.3598], ["N", 0.8333, 0.5, 0.3598], ["N", 0.0, 0.8333, 0.3598], ["N", 1.0, 0.3333, 0.3598], ["H", 0.3333, 1.0, 0.3383], ["H", 0.1667, 0.1667, 0.3383], ["H", 0.3333, 0.5, 0.3383], ["H", 0.5, 0.8333, 0.3383], ["H", 0.6667, 0.6667, 0.3383], ["H", 0.6667, 0.1667, 0.3383], ["H", 0.8333, 0.5, 0.3383], ["H", 0.0, 0.8333, 0.3383], ["H", 1.0, 0.3333, 0.3383], ["Ga", 0.997, 0.5043, 0.0003], ["Ga", 0.1702, 0.8274, 0.9965], ["Ga", 0.0069, 0.9989, 0.0031], ["Ga", 0.1645, 0.3334, 0.0022], ["Ga", 0.3459, 0.6719, 0.0012], ["Ga", 0.3349, 0.1684, 0.9995], ["Ga", 0.5012, 0.4999, 0.9989], ["Ga", 0.6756, 0.8381, 0.996], ["Ga", 0.505, 0.9992, 0.0001], ["Ga", 0.6683, 0.3349, 0.9996], ["Ga", 0.8342, 0.6707, 0.0015], ["Ga", 0.8362, 0.1691, 0.0011], ["N", 0.1706, 0.6654, 0.013], ["N", 0.3336, 0.9992, 0.0112], ["N", 0.1717, 0.1693, 0.0145], ["N", 0.3348, 0.4982, 0.0131], ["N", 0.5142, 0.8404, 0.0145], ["N", 0.501, 0.333, 0.0129], ["N", 0.6645, 0.6687, 0.0128], ["N", 0.8401, 0.0038, 0.0132], ["N", 0.6701, 0.1704, 0.014], ["N", 0.8306, 0.5022, 0.014], ["N", 0.0077, 0.8316, 0.0142], ["N", 0.0002, 0.3384, 0.0141], ["Ga", 0.167, 0.6669, 0.0543], ["Ga", 0.3327, 0.9992, 0.0537], ["Ga", 0.1678, 0.1671, 0.0555], ["Ga", 0.3341, 0.5001, 0.0547], ["Ga", 0.5033, 0.8351, 0.0549], ["Ga", 0.5002, 0.3334, 0.0545], ["Ga", 0.6658, 0.6677, 0.0542], ["Ga", 0.8327, 0.9997, 0.0546], ["Ga", 0.6668, 0.1672, 0.0549], ["Ga", 0.8326, 0.5, 0.055], ["Ga", 0.0018, 0.8324, 0.055], ["Ga", 0.9995, 0.3342, 0.0552], ["N", 0.0, 0.5, 0.0684], ["N", 0.1667, 0.8333, 0.0684], ["N", 0.0, 0.0, 0.0684], ["N", 0.1667, 0.3333, 0.0684], ["N", 0.3333, 0.6667, 0.0684], ["N", 0.3333, 0.1667, 0.0684], ["N", 0.5, 0.5, 0.0684], ["N", 0.6667, 0.8333, 0.0684], ["N", 0.5, 0.0, 0.0684], ["N", 0.6667, 0.3333, 0.0684], ["N", 0.8333, 0.6667, 0.0684], ["N", 0.8333, 0.1667, 0.0684], ["Ga", 0.0, 0.5, 0.1098], ["Ga", 0.1667, 0.8333, 0.1098], ["Ga", 0.0, 0.0, 0.1098], ["Ga", 0.1667, 0.3333, 0.1098], ["Ga", 0.3333, 0.6667, 0.1098], ["Ga", 0.3333, 0.1667, 0.1098], ["Ga", 0.5, 0.5, 0.1098], ["Ga", 0.6667, 0.8333, 0.1098], ["Ga", 0.5, 0.0, 0.1098], ["Ga", 0.6667, 0.3333, 0.1098], ["Ga", 0.8333, 0.6667, 0.1098], ["Ga", 0.8333, 0.1667, 0.1098], ["N", 0.1667, 0.6667, 0.1233], ["N", 0.3333, 1.0, 0.1233], ["N", 0.1667, 0.1667, 0.1233], ["N", 0.3333, 0.5, 0.1233], ["N", 0.5, 0.8333, 0.1233], ["N", 0.5, 0.3333, 0.1233], ["N", 0.6667, 0.6667, 0.1233], ["N", 0.8333, 1.0, 0.1233], ["N", 0.6667, 0.1667, 0.1233], ["N", 0.8333, 0.5, 0.1233], ["N", 0.0, 0.8333, 0.1233], ["N", 1.0, 0.3333, 0.1233], ["Ga", 0.1667, 0.6667, 0.1646], ["Ga", 0.3333, 1.0, 0.1646], ["Ga", 0.1667, 0.1667, 0.1646], ["Ga", 0.3333, 0.5, 0.1646], ["Ga", 0.5, 0.8333, 0.1646], ["Ga", 0.5, 0.3333, 0.1646], ["Ga", 0.6667, 0.6667, 0.1646], ["Ga", 0.8333, 1.0, 0.1646], ["Ga", 0.6667, 0.1667, 0.1646], ["Ga", 0.8333, 0.5, 0.1646], ["Ga", 0.0, 0.8333, 0.1646], ["Ga", 1.0, 0.3333, 0.1646], ["N", 0.0, 0.5, 0.1782], ["N", 0.1667, 0.8333, 0.1782], ["N", 0.0, 0.0, 0.1782], ["N", 0.1667, 0.3333, 0.1782], ["N", 0.3333, 0.6667, 0.1782], ["N", 0.3333, 0.1667, 0.1782], ["N", 0.5, 0.5, 0.1782], ["N", 0.6667, 0.8333, 0.1782], ["N", 0.5, 0.0, 0.1782], ["N", 0.6667, 0.3333, 0.1782], ["N", 0.8333, 0.6667, 0.1782], ["N", 0.8333, 0.1667, 0.1782], ["Ga", 0.0, 0.5, 0.2195], ["Ga", 0.1667, 0.8333, 0.2195], ["Ga", 0.0, 0.0, 0.2195], ["Ga", 0.1667, 0.3333, 0.2195], ["Ga", 0.3333, 0.6667, 0.2195], ["Ga", 0.3333, 0.1667, 0.2195], ["Ga", 0.5, 0.5, 0.2195], ["Ga", 0.6667, 0.8333, 0.2195], ["Ga", 0.5, 0.0, 0.2195], ["Ga", 0.6667, 0.3333, 0.2195], ["Ga", 0.8333, 0.6667, 0.2195], ["Ga", 0.8333, 0.1667, 0.2195], ["N", 0.1667, 0.6667, 0.233], ["N", 0.3333, 1.0, 0.233], ["N", 0.1667, 0.1667, 0.233], ["N", 0.3333, 0.5, 0.233], ["N", 0.5, 0.8333, 0.233], ["N", 0.5, 0.3333, 0.233], ["N", 0.6667, 0.6667, 0.233], ["N", 0.8333, 1.0, 0.233], ["N", 0.6667, 0.1667, 0.233], ["N", 0.8333, 0.5, 0.233], ["N", 0.0, 0.8333, 0.233], ["N", 1.0, 0.3333, 0.233], ["H", 0.3333, 1.0, 0.2546], ["H", 0.1667, 0.1667, 0.2546], ["H", 0.3333, 0.5, 0.2546], ["H", 0.5, 0.8333, 0.2546], ["H", 0.6667, 0.6667, 0.2546], ["H", 0.6667, 0.1667, 0.2546], ["H", 0.8333, 0.5, 0.2546], ["H", 0.0, 0.8333, 0.2546], ["H", 1.0, 0.3333, 0.2546], ["Ge", 0.411, 0.3529, 0.9366], ["Ge", 0.5708, 0.8152, 0.7585], ["O", 0.8617, 0.7285, 0.8182], ["O", 0.598, 0.253, 0.6294], ["O", 0.013, 0.6006, 0.9079], ["O", 0.8817, 0.1566, 0.7115], ["O", 0.4418, 0.8517, 0.7659], ["O", 0.9352, 0.9659, 0.7854], ["O", 0.5339, 0.0204, 0.9621], ["O", 0.6865, 0.1788, 0.9116], ["Ge", 0.5453, 0.0787, 0.8882], ["Ge", 0.6647, 0.1712, 0.9479], ["O", 0.1773, 0.2511, 0.8091], ["O", 0.2904, 0.7287, 0.9096], ["O", 0.8145, 0.8744, 0.6961], ["O", 0.8475, 0.1699, 0.6305], ["O", 0.7557, 0.3869, 0.8167], ["O", 0.4102, 0.7299, 0.9654], ["O", 0.472, 0.1509, 0.6764], ["Sm", 0.1644, 0.8541, 0.9069], ["O", 0.5756, 0.6322, 0.6806], ["Ge", 0.7051, 0.3589, 0.8522], ["O", 0.8419, 0.4079, 0.8748], ["O", 0.9541, 0.7797, 0.7432], ["O", 0.622, 0.9752, 0.6821], ["O", 0.1751, 0.3358, 0.72], ["Sm", 0.9718, 0.8754, 0.6641], ["O", 0.4073, 0.1422, 0.7471], ["O", 0.4733, 0.3087, 0.7934], ["Sm", 0.1492, 0.6526, 0.6632], ["Ge", 0.7251, 0.0362, 0.8436], ["O", 0.0439, 0.3802, 0.6745], ["O", 0.118, 0.7996, 0.6355], ["O", 0.6645, 0.097, 0.8146], ["O", 0.8318, 0.2004, 0.9613], ["O", 0.1453, 0.4785, 0.8679], ["Ge", 0.6397, 0.588, 0.6515], ["O", 0.2, 0.8444, 0.8585], ["O", 0.0557, 0.0406, 0.6291], ["Sm", 0.0815, 0.1943, 0.8768], ["O", 0.2948, 0.4988, 0.7673], ["O", 0.1382, 0.666, 0.7117], ["O", 0.1461, 0.9209, 0.6978], ["O", 0.5109, 0.468, 0.628], ["Sm", 0.3779, 0.5399, 0.7105], ["O", 0.3961, 0.0152, 0.9065], ["O", 0.5002, 0.4879, 0.9599], ["Ge", 0.0115, 0.4663, 0.888], ["O", 0.3409, 0.6822, 0.8193], ["O", 0.1826, 0.0544, 0.8852], ["O", 0.6428, 0.4457, 0.6695], ["Ge", 0.5999, 0.1134, 0.663], ["O", 0.6363, 0.4747, 0.8542], ["O", 0.5163, 0.9757, 0.636], ["O", 0.0829, 0.1342, 0.6773], ["O", 0.9207, 0.2948, 0.784], ["Sm", 0.0956, 0.2742, 0.7689], ["Ge", 0.4863, 0.4475, 0.8743], ["Ge", 0.5353, 0.3187, 0.7565], ["O", 0.0828, 0.258, 0.9659], ["O", 0.9362, 0.4688, 0.9622], ["Ge", 0.4852, 0.8007, 0.6515], ["O", 0.9719, 0.4787, 0.632], ["O", 0.3092, 0.1942, 0.959], ["O", 0.18, 0.5087, 0.9543], ["Ge", 0.1274, 0.1527, 0.9436], ["O", 0.1126, 0.0917, 0.7441], ["O", 0.6517, 0.3193, 0.9594], ["Sm", 0.81, 0.5422, 0.9295], ["O", 0.0335, 1.0, 0.8427], ["O", 0.576, 0.9583, 0.8675], ["O", 0.3312, 0.1803, 0.6295], ["O", 0.2463, 0.2976, 0.9198], ["O", 0.3292, 0.7001, 0.6295], ["O", 0.3166, 0.1057, 0.8259], ["Ge", 0.0516, 0.7569, 0.7152], ["Ge", 0.8835, 0.8659, 0.943], ["O", 0.0467, 0.9846, 0.9644], ["Sm", 0.4068, 0.0156, 0.7854], ["Ge", 0.7587, 0.2552, 0.794], ["Ge", 0.8935, 0.8954, 0.82], ["O", 0.3784, 0.7154, 0.6807], ["O", 0.746, 0.8753, 0.959], ["Ge", 0.0427, 0.249, 0.6962], ["O", 0.4771, 0.5936, 0.8803], ["O", 0.7114, 0.9675, 0.7441], ["Ge", 0.0069, 0.3635, 0.9486], ["O", 0.91, 0.6711, 0.6906], ["O", 0.8462, 0.6953, 0.9634], ["Sm", 0.2881, 0.1544, 0.7113], ["O", 0.7584, 0.2611, 0.6733], ["O", 0.6897, 0.4901, 0.7594], ["O", 0.5643, 0.6991, 0.7324], ["O", 0.8784, 0.1603, 0.8584], ["Ge", 0.3874, 0.5913, 0.7971], ["O", 0.3371, 0.3084, 0.8586], ["O", 0.1792, 0.916, 0.7794], ["Ge", 0.4915, 0.2975, 0.6532], ["Ge", 0.0524, 0.9389, 0.7641], ["Sm", 0.3547, 0.6918, 0.8657], ["Ge", 0.2658, 0.6897, 0.945], ["Ge", 0.1948, 0.2065, 0.6454], ["O", 0.6154, 0.7839, 0.6329], ["Ge", 0.8999, 0.3191, 0.6504], ["O", 0.9086, 0.7803, 0.9146], ["O", 0.5732, 0.7087, 0.7871], ["O", 0.1845, 0.7889, 0.9578], ["Sm", 0.7123, 0.6152, 0.7178], ["O", 0.3439, 0.3063, 0.6715], ["O", 0.4367, 0.4876, 0.8185], ["Ge", 0.7494, 0.979, 0.7077], ["O", 0.5657, 0.1984, 0.8611], ["O", 0.4744, 0.3898, 0.7275], ["O", 0.1745, 0.3359, 0.6293], ["O", 0.8019, 0.6909, 0.6335], ["Ge", 0.3407, 0.287, 0.8192], ["O", 0.742, 0.8957, 0.8316], ["O", 0.5311, 0.3952, 0.9082], ["O", 0.6319, 0.2215, 0.7686], ["Ge", 0.1931, 0.9951, 0.8512], ["O", 0.9892, 0.33, 0.9123], ["O", 0.9865, 0.0591, 0.9204], ["Sm", 0.6659, 0.556, 0.8036]]}, "definitions": "The barrier for holes is the channel's valence edge less the insulator's, and that for electrons is the insulator's conduction edge less the channel's. By our own rule, the glass's valence edge passes over one filled level for every 20 anions, which in oxides usually puts it 0.2 to 0.7 eV under the highest, and with nitrogen can put it further. Its conduction edge passes over up to as many empty levels that are spread over fewer than ten atoms.", "run_times": ["r²SCAN and HSE06 on the channel's crystal in our DFT code (4 atoms): 11 s on 16 vCPUs (Intel Xeon).", "melt, quench and vibrations of the glass with PET-MAD, 6 runs (114 atoms): 2,715 to 2,934 s each on 4 vCPUs (AMD EPYC).", "r²SCAN relaxation of the glass in our DFT code, 6 runs (114 atoms): 329 to 1,053 s each on 16 vCPUs (Intel Xeon).", "levels of the glass in our DFT code, once with HSE06 and twice with dielectric-dependent PBE0, 6 runs (114 atoms): 584 to 788 s each on 16 vCPUs (Intel Xeon).", "melt and quench of the insulator on the channel with PET-MAD, 10 runs (291 atoms): 1,338 to 1,993 s each on 16 vCPUs (AMD EPYC).", "r²SCAN relaxation of the stack in our DFT code, 10 runs (381 atoms): 588 to 1,429 s each on 16 vCPUs (Intel Xeon)."]}